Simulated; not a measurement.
{"formula": "Rb5Li6B11O22", "space_group": "C2", "property": "relaxed structure and ground state", "method": {"name": "MS2", "program": "VASP 6.6.1", "in_general": "The crystal is relaxed with density functional theory in VASP, a plane-wave PAW code, using MS2, a meta-GGA functional, with spin. DFT starts from a learned potential's guess (PET-MAD or PET-OMat) where that lies near the starting structure, and from the starting structure too where the guess goes far. A few collinear magnetic orders are tried wherever a moment survives, and the relaxation keeps the starting symmetry unless such an order lowers it. All this is at 0 K, for perfectly ordered crystals, without zero-point energy, spin–orbit coupling, a Hubbard U or long-range dispersion forces. VASP gives the energies, forces and stresses, and our own optimiser moves the atoms and the cell, with the stress corrected for the finite cutoff. In our tests, runs on one structure settled in states up to 0.17 eV per atom apart, and volumes were up to 8% too small."}, "values": {"volume_Å3_per_atom": 12.36, "density_g_per_cm3": 2.87, "formation_energy_eV_per_atom": -2.383, "band_gap_eV": 4.73, "least_direct_gap_eV": 4.89, "magnetic_order": "none"}, "structure": {"cell": {"a": 11.658, "b": 7.096, "c": 13.777, "beta": 107.41}, "sites": [["Rb", "2a", 0, 0, 0], ["Rb", "4c", 0.1814, 0.1424, 0.7867], ["Rb", "4c", 0.1992, 0.3313, 0.4115], ["Li", "4c", 0.0821, 0.5195, 0.5935], ["Li", "4c", 0.2093, 0.3078, 0.0469], ["Li", "4c", 0.2263, 0.6713, 0.7669], ["B", "2b", 0, 0.1414, 0.5], ["B", "4c", 0.0055, 0.8476, 0.4097], ["B", "4c", 0.0132, 0.7102, 0.7648], ["B", "4c", 0.0487, 0.414, 0.1636], ["B", "4c", 0.1458, 0.5554, 0.9253], ["B", "4c", 0.1556, 0.9044, 0.3172], ["O", "2b", 0, 0.3306, 0.5], ["O", "2b", 0, 0.7402, 0.5], ["O", "4c", 0.0463, 0.0385, 0.5895], ["O", "4c", 0.053, 0.5289, 0.2456], ["O", "4c", 0.0628, 0.408, 0.9148], ["O", "4c", 0.0631, 0.7413, 0.6806], ["O", "4c", 0.0681, 0.8603, 0.2261], ["O", "4c", 0.1194, 0.705, 0.8576], ["O", "4c", 0.1307, 0.8702, 0.4079], ["O", "4c", 0.141, 0.3096, 0.1583], ["O", "4c", 0.2384, 0.4773, 0.682], ["O", "4c", 0.2501, 0.0515, 0.0012]], "relaxed_in": "MS2", "starting_structure": "a measured one from the Crystallography Open Database", "before_relaxation": {"space_group": "C2", "cell": {"a": 11.625, "b": 7.101, "c": 13.744, "beta": 106.87}, "sites": [["Rb", "2a", 0, 0, 0], ["Rb", "4c", 0.1758, 0.1466, 0.7871], ["Rb", "4c", 0.2034, 0.3501, 0.4114], ["Li", "4c", 0.0799, 0.5226, 0.5963], ["Li", "4c", 0.2077, 0.3151, 0.0458], ["Li", "4c", 0.2266, 0.6755, 0.7673], ["B", "2b", 0, 0.1541, 0.5], ["B", "4c", 0.0058, 0.8561, 0.4099], ["B", "4c", 0.0134, 0.7168, 0.7655], ["B", "4c", 0.048, 0.4195, 0.1646], ["B", "4c", 0.1471, 0.5635, 0.9269], ["B", "4c", 0.1573, 0.9113, 0.3168], ["O", "2b", 0, 0.3392, 0.5], ["O", "2b", 0, 0.7504, 0.5], ["O", "4c", 0.0457, 0.0479, 0.5894], ["O", "4c", 0.0498, 0.5354, 0.2453], ["O", "4c", 0.0629, 0.416, 0.9139], ["O", "4c", 0.0642, 0.7543, 0.6813], ["O", "4c", 0.0698, 0.8657, 0.225], ["O", "4c", 0.1184, 0.7156, 0.8587], ["O", "4c", 0.1306, 0.8768, 0.4061], ["O", "4c", 0.14, 0.3174, 0.1591], ["O", "4c", 0.2362, 0.4804, 0.6836], ["O", "4c", 0.2495, 0.0596, 0.0011]]}}, "measured": ["Measured at 153 K: a = 11.625 Å, b = 7.101 Å, c = 13.744 Å and β = 106.87° (Yang et al., Crystal Growth & Design, 2011; COD 4500907). The relaxed volume is 0.2% larger. In the measured cell, the relaxed fractional coordinates put every atom within 0.10 Å of its measured place."], "notes_on_the_results": {"notes": ["Relaxed Rb₅Li₆B₁₁O₂₂: space group C2, 44 atoms in the primitive cell, 12.36 Å³ per atom, 2.87 g/cm³", "Neighbours: Rb1 and Rb2 have 10 O at 2.80 to 3.49 Å and 2 Li at 3.19 to 3.41 Å [more O from 3.80 Å]. Rb3 has 10 O at 2.69 to 3.53 Å and 1 Li at 3.06 Å [1 more O at 3.76 Å]. Li1 has 4 O at 1.89 to 2.07 Å [LiO₄, with angles of 71 to 145°]. Li2 has 5 O at 1.93 to 2.21 Å. Li3 has 4 O at 1.84 to 2.03 Å [LiO₄, with angles of 72 to 134°]. B1, B4, B5 and B6 have 3 O at 1.33 to 1.42 Å. B2 and B3 have 4 O at 1.46 to 1.49 Å. O1, O10, O11 and O12 have 1 B at 1.33 to 1.34 Å, 2 Li at 1.84 to 2.03 Å and 2 Rb at 2.89 to 3.18 Å. O2 and O6 have 2 B at 1.46 to 1.48 Å (118 to 120° apart) and 2 Li at 1.98 to 2.07 Å. O3, O4 and O9 have 2 B at 1.38 to 1.48 Å (116 to 123° apart) and 2 Rb (1 at 2.69 to 2.80 and 1 at 3.32 to 3.36 Å). O5 has 2 B at 1.40 and 1.42 Å (120° apart), 1 Li at 2.21 Å and 2 Rb at 3.17 and 3.29 Å. O7 has 2 B at 1.40 and 1.46 Å (114° apart) and 3 Rb (1 at 3.14, 1 at 3.35 and 1 at 3.49 Å). O8 has 2 B at 1.38 and 1.49 Å (124° apart), 2 Li at 2.03 and 2.16 Å and 2 Rb at 3.40 and 3.44 Å. The shortest Li–B distance is 2.39 Å, Li–Li 2.63 Å and Rb–B 3.22 Å.", "Formation energy: −2.383 eV per atom, from bcc Rb (space group Im-3m), bcc Li (space group Im-3m), α-rhombohedral B (space group R-3m) and O₂ molecules.", "Magnetism: no moments survive from a start with parallel spins.", "Band gap (MS2): 4.73 eV, indirect, from a point near k = (0, 0.67, 0) to Γ. The least direct gap is 4.89 eV, at Γ. Here k is in the reciprocal axes of the conventional cell."]}, "run_times": {"this_calculation": ["The learned potential PET-MAD, first guess at the structure, which DFT may not use (44 atoms): 37 s on 4 vCPUs (Intel Xeon).", "VASP, MS2 single point, 2 runs (44 atoms): 6.1 min (15 k-points, spin-polarised, light settings) and 17 min (42 k-points) on 16 vCPUs (AMD EPYC).", "The learned potential PET-OMat, finite-difference Hessian to precondition DFT's relaxation (44 atoms): 19 s on 4 vCPUs (AMD EPYC).", "VASP, MS2 relaxation (44 atoms, 15 k-points, 5 steps): 42 min on 16 vCPUs (AMD EPYC).", "VASP, MS2 single point with band energies (44 atoms, 24 k-points, bands at 68 k-points): 48 min on 16 vCPUs (AMD EPYC).", "Together these used 30 vCPU-hours."]}}